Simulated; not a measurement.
{"formula": "Ti4NiC2", "space_group": "Cmcm", "property": "orbital make-up of the electronic states", "method": {"name": "r²SCAN, with Löwdin's projections of the states", "program": "our DFT code", "known_error": "In our tests on 61 crystals, our DFT code and VASP agreed within 0.05 eV on a centre and 1 point on a share nine times in ten, but another choice of orbitals often changes a share by 10 to 60% of itself, and typically moves a centre by 0.1 eV, or by 0.3 for an early metal's d and 0.7 for a metal's p."}, "notes": ["Our DFT code projects the states on free atoms' orbitals, made orthogonal by Löwdin's method, and our own script averages over energy, so counts and shares are approximate.", "A shell's centre is the mean energy of the middle 80% of its filled states, over all its element's atoms, and its marks are the means around their 10% and 90% points. Its count includes its share of the bonds, so a formally empty shell has one too.", "Energies are from the Fermi level, and states are counted down to −12 eV, or −17 for Ti 3d and C 2p. A shell may have gaps between its marks, so its centre is a mean and needn't be a level. Weight in a distant band can pull a mark far out, and the centre too.", "Densities of states are of both spins, and are converged to about 5%, except beside narrow peaks and in dips. Those at the Fermi level are averaged over about 0.1 eV, so beside a steep edge they take in its tail.", "The rest of the states lies in shells that aren't named, such as most elements' outer s, or in no orbital, as between the atoms. Most metals' empty p shells aren't projected on, so their neighbours' counts and shares take in part of that weight."], "values": {"filled_shells": {"Ti 3d": {"electrons_per_atom": 2.8, "centre_eV": -2.21, "lower_mark_eV": -5.7, "upper_mark_eV": -0.4}, "Ni 3d": {"electrons_per_atom": 8.8, "centre_eV": -2.53, "lower_mark_eV": -3.3, "upper_mark_eV": -1.7}, "C 2p": {"electrons_per_atom": 3.4, "centre_eV": -3.24, "lower_mark_eV": -4.8, "upper_mark_eV": -1.8}}, "states_at_the_fermi_level_per_eV_per_atom": 0.48, "mean_states_per_eV_per_atom_in_ranges_from_the_fermi_level": {"−1.5 to 0 eV": 0.6, "−0.3 to 0 eV": 0.48, "0 to 0.3 eV": 0.58, "0 to 1.5 eV": 0.61}, "shares_at_the_fermi_level_percent": {"Ti 3d": 72, "Ni 3d": 13, "C 2p": 4, "the rest": 11}, "states_at_the_fermi_level_per_eV_per_atom_of_its_element": {"Ti 3d": 0.6, "Ni 3d": 0.45, "C 2p": 0.071}}, "structure": {"cell": {"a": 3.08, "b": 10.247, "c": 10.962}, "sites": [["Ti", "4a", 0, 0, 0], ["Ti", "4c", 0, 0.4347, 0.25], ["Ti", "8f", 0, 0.2662, 0.6085], ["Ni", "4c", 0, 0.1124, 0.25], ["C", "8f", 0, 0.3651, 0.0605]], "relaxed_in": "r²SCAN", "starting_structure": "a calculated one from the Alexandria database"}, "ground_state": {"method": "r²SCAN", "program": "our DFT code", "energy_above_hull_meV_per_atom": 39, "magnetic_order": "none"}, "notes_on_the_results": {"notes": ["Within 1.5 eV of the Fermi level the density of states, per eV and atom and averaged over about 0.1 eV, is highest (1.13) at −0.85 eV. It stays above half of that from −1.03 to −0.43 eV. Within 1.5 eV of the Fermi level it is lowest (0.19) at −1.25 eV."]}, "run_times": {"this_property": ["Our DFT code, r²SCAN single point with density of states (14 atoms, 576 k-points, 2,904-point k-mesh for the density of states): 57 s on 16 vCPUs (AMD EPYC)."]}}